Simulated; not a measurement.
{"formula": "Pr5Ni19", "space_group": "R-3m", "property": "Bader charges", "method": {"name": "r²SCAN, with Bader's analysis of the density", "program": "our DFT code", "known_error": "In our tests on ten compounds of lanthanides with 4f in the core, our DFT code's charge on the lanthanide was 0.03 to 0.08 e higher than VASP's, and no other element's differed by more."}, "notes": ["Sites are numbered by element in the order of the structure's list, and are given only where an element's atoms differ by 0.05 e or more.", "A Bader charge is not an oxidation state: in a salt it's usually smaller, and in an alloy it also counts how the atoms share the space.", "Our own script averages the atoms' charges, and gives any maximum of the density on a bond between two like atoms of a non-metal or metalloid to those atoms.", "Electrons between the atoms, as in an electride, count as an atom's unless the density has a maximum there.", "The remaining notes are on the crystal's structure and ground state.", "Pr is calculated as trivalent, with its 4f electrons held in the core, so their moment and levels are left out. Its PAW file is pslibrary's, regenerated with an added f projector that was set by agreement with VASP.", "r²SCAN can give a metal moments that are too large, or that the real one lacks, and can choose the wrong order."], "caution": "The crystal's structure or ground state is in some doubt; see the notes after the results.", "values": {"mean_charges_e": {"Pr": 1.4, "Ni": -0.37}, "charges_of_unlike_sites_e": {"Pr1": 1.51, "Pr2": 1.49, "Pr3": 1.25, "Ni1": -0.58, "Ni2": -0.29, "Ni3": -0.3, "Ni4": -0.28, "Ni5": -0.32, "Ni6": -0.45}, "mean_basin_volumes_Å3": {"Pr": 18.3, "Ni": 13.4}}, "structure": {"cell": {"a": 4.98, "c": 48.286}, "sites": [["Pr", "3a", 0, 0, 0], ["Pr", "6c", 0, 0, 0.0782], ["Pr", "6c", 0, 0, 0.1514], ["Ni", "3b", 0, 0, 0.5], ["Ni", "6c", 0, 0, 0.2515], ["Ni", "6c", 0, 0, 0.3333], ["Ni", "6c", 0, 0, 0.4148], ["Ni", "18h", 0.1666, 0.8334, 0.2927], ["Ni", "18h", 0.166, 0.834, 0.4554]], "relaxed_in": "r²SCAN", "starting_structure": "a calculated one from the Materials Project"}, "ground_state": {"method": "r²SCAN", "program": "our DFT code", "energy_above_hull_meV_per_atom": 0, "magnetic_order_without_4f_moments": "ferromagnetic", "kind_of_order_is_decided_in_this_method": false}, "notes_on_the_results": {"notes": ["The remaining notes are on the crystal's structure and ground state.", "The magnetic order is undecided, since the lowest states are too close to rank with confidence."]}, "run_times": {"this_property": ["Our DFT code, r²SCAN single point with Bader charges (24 atoms, 338 k-points, spin-polarised): 3.8 min on 16 vCPUs (Intel Xeon)."]}}